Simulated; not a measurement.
{"formula": "FeV2O4", "space_group": "Fd-3m", "property": "the elastic constants, and the bulk, shear and Young's moduli", "method": {"name": "small strains, starting from the crystal as relaxed in optB86b-vdW", "program": "VASP 6.6.1", "run_in": "optB86b-vdW", "as_run": ["VASP strained the relaxed crystal, in optB86b-vdW."], "in_general": "The cell is strained slightly along each independent direction, its atoms are relaxed, and the elastic constants are read from the stresses, in the ground state's own method and magnetic order. The moduli are Hill's means for a dense polycrystal at 0 K. They say how a perfect crystal gives at first, and nothing of when it yields or breaks. Our DFT code, VASP or ABINIT gives the forces and stresses, and our own scripts fit the constants to them. Outside our DFT code they also relax the atoms, and they correct VASP's stress for its cutoff.", "caveats": ["The ground state's runs didn't search the filling of the open d or f shell, so a state of lower energy, perhaps with a gap, may have been missed."]}, "notes": ["VASP strained the relaxed crystal, in optB86b-vdW."], "structure": {"origin_choice": 2, "cell": {"a": 8.355}, "sites": [["Fe", "8a", 0.125, 0.125, 0.125], ["V", "16d", 0.5, 0.5, 0.5], ["O", "32e", 0.2587, 0.2587, 0.2587]], "relaxed_in": "optB86b-vdW", "starting_structure": "a measured one from the Crystallography Open Database"}, "values": {"bulk_modulus_in_GPa": 191, "shear_modulus_in_GPa": 43, "Young's_modulus_in_GPa": 119}, "notes_on_the_results": {"notes": ["Elastic constants in GPa (atoms relaxed under strains of about 2%): C₁₁ = 235, C₁₂ = 169, C₄₄ = 50.9.", "A polycrystal, by Hill's mean: bulk modulus 191 GPa, shear modulus 42.6 GPa, Young's modulus 119 GPa, Poisson's ratio 0.40."]}, "run_times": {"this_calculation": ["The learned potential PET-OMat, finite-difference Hessian to precondition DFT's relaxation, 3 runs (14 atoms): 8 s each on 4 vCPUs (AMD EPYC), summing to 24 s.", "VASP, optB86b-vdW relaxation in a fixed cell for the elastic constants, 3 runs (14 atoms, 10×10×10 k-mesh, spin-polarised): from 8.5 min (3 steps) to 53 min (5 steps) on 16 vCPUs (AMD EPYC), summing to 1.9 h.", "Together these used 31 vCPU-hours."]}}